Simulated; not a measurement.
{"formula": "C14H8N6S2", "space_group": "P-1", "property": "spin–orbit splittings at the band edges", "method": {"name": "r²SCAN with spin–orbit coupling", "program": "dft", "known_error": "In our tests on 11 semiconductors with no atom heavier than tellurium, r²SCAN's split-off energies were typically 5% under the measured ones (in Carrier and Wei, arXiv:cond-mat/0403409), while its gaps are usually too narrow, and its spin splittings have had only one test against measurement (Sakano et al., arXiv:1205.3005)."}, "notes": ["The bands, and so the gap, were made self-consistent with spin–orbit coupling, with no atom moved.", "The crystal has an inversion, which with time reversal keeps every level twofold, so no band's spins are split.", "Coordinates of k are in the reciprocal axes of the conventional cell.", "The remaining notes are on the crystal's structure and ground state.", "In a crystal of molecules, the gap in r²SCAN+rVV10 was typically 35 to 45% narrower than by G₀W₀ in our tests."], "structure": {"cell": {"a": 6.123, "b": 8.943, "c": 12.015, "alpha": 84.79, "beta": 85.03, "gamma": 78.49}, "sites": [["C", "2i", 0.0375, 0.1473, 0.3817], ["C", "2i", 0.1427, 0.0245, 0.7001], ["C", "2i", 0.1491, 0.8793, 0.6658], ["C", "2i", 0.2099, 0.8866, 0.3573], ["C", "2i", 0.2197, 0.0288, 0.3943], ["C", "2i", 0.2642, 0.1545, 0.9553], ["C", "2i", 0.2685, 0.1198, 0.0701], ["C", "2i", 0.3017, 0.5774, 0.2324], ["C", "2i", 0.3033, 0.6229, 0.1153], ["C", "2i", 0.3953, 0.7559, 0.3723], ["C", "2i", 0.4262, 0.1707, 0.1259], ["C", "2i", 0.4289, 0.7467, 0.9343], ["C", "2i", 0.4386, 0.6181, 0.3155], ["C", "2i", 0.4478, 0.7161, 0.0498], ["H", "2i", 0.0405, 0.2595, 0.4082], ["H", "2i", 0.142, 0.1181, 0.9088], ["H", "2i", 0.1511, 0.0558, 0.1147], ["H", "2i", 0.2952, 0.7891, 0.6745], ["H", "2i", 0.285, 0.0515, 0.7367], ["H", "2i", 0.3048, 0.7038, 0.894], ["H", "2i", 0.3658, 0.0453, 0.4328], ["H", "2i", 0.4324, 0.1478, 0.2158], ["N", "2i", 0.0325, 0.8607, 0.3094], ["N", "2i", 0.1544, 0.4896, 0.2662], ["N", "2i", 0.1537, 0.5682, 0.0648], ["N", "2i", 0.3811, 0.4801, 0.6534], ["N", "2i", 0.4022, 0.2341, 0.8955], ["N", "2i", 0.4534, 0.2429, 0.5548], ["S", "2i", 0.0236, 0.4702, 0.1581], ["S", "2i", 0.2736, 0.4016, 0.5599]], "relaxed_in": "r²SCAN+rVV10", "starting_structure": "a measured one from the Crystallography Open Database"}, "values": {"r²SCAN_gap_without_the_coupling_eV": 2.77, "r²SCAN_gap_with_the_coupling_eV": 2.77, "valence_top_at": "Γ", "conduction_bottom_at": "near k = (0.3, 0.42, −0.31)", "valence_spin_splitting_meV": 0, "valence_spin_splitting_coefficient_α_eV_Å": 0, "conduction_spin_splitting_meV": 0, "conduction_spin_splitting_coefficient_α_eV_Å": 0}, "ground_state": {"method": "r²SCAN+rVV10", "program": "dft", "energy_above_hull_meV_per_atom": 266, "magnetic_order": "none"}, "notes_on_the_results": {"notes": ["Without the coupling, neither edge is a threefold level that lies clear of the other bands, so no split-off energy is given.", "The remaining notes are on the crystal's structure and ground state.", "Its volume ends 6% smaller than in the measured structure from which it began. The calculation leaves out thermal and zero-point expansion."]}, "run_times": {"this_property": ["r²SCAN single point, 2 runs (60 atoms): 11 s (16 k-points) and 32 s (72 k-points) on 16 vCPUs (Intel Xeon).", "r²SCAN single point with band energies, 3 runs (60 atoms, 16 k-points): from 12 s (bands at 15 k-points) to 53 s (bands at 75 k-points) on 16 vCPUs (Intel Xeon), summing to 1.8 min.", "r²SCAN+SOC single point with band energies (60 atoms, 16 k-points, with a search for the band edges over many further k-points): 40 s on 16 vCPUs (Intel Xeon).", "Together these used 50 vCPU-minutes."]}}